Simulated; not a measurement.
{"formula": "CeSi2P6", "space_group": "Cmc2_1", "property": "surface energy and band edges", "of": {"face": "(1 1 0)", "terminations": ["2 P, with CeSiP at 0.33 Å beneath it as cut", "P, with 2 P at 0.49 Å beneath it as cut"]}, "method": {"name": "r²SCAN on a slab", "program": "dft", "known_error": "We haven't tested such a face's values against measurement."}, "notes": ["The slab was started in the crystal's magnetic order, and no other was tried at the face.", "Its f electrons can settle in other orbitals than the crystal's, which isn't checked directly. In our tests that moved a metal's surface energy by about 0.1 J/m², and made an oxide's far too high.", "The surface stress is rough: in our test on one face of a metal, it went from 0.8 to 1.9 N/m with the mesh and the thickness.", "The moments are sizes, for each element's outermost atoms, however deep those lie. Each is within a sphere whose radius is about 0.4 of its atom's shortest bond, so a change in that bond at the face changes the value by that alone.", "The slab's two sides differ, so its energy and stress are their means, and any pair of numbers is in the order of the terminations.", "The slab's atoms weren't shaken in DFT, so any distortion that orders the orbitals at the face may have been missed. In our tests with a U on six faces whose ions have a choice of orbitals, shaking lowered two surface energies, by 12 and 23%.", "The slab is bare and stoichiometric. A learned potential (PET-OMat) chose its cut and starting positions, from which r²SCAN relaxed it, with its middle held. A reconstruction may have been missed.", "The remaining notes are on the crystal's structure and ground state.", "r²SCAN leaves the 4f electron of trivalent Ce at the Fermi level, which can make an insulator a metal. A partly filled 4f shell has several states in r²SCAN, and a calculation can end in one that is up to 0.1 eV per atom above the lowest.", "In our tests on intermetallic compounds and pnictides of trivalent Ce, HSE06 narrowed the gap in over a third, and widened it in most others. So the gap in r²SCAN can be too wide as well as too narrow.", "r²SCAN can choose the wrong magnetic order, or give one to a crystal that really has none."], "caution": "Some of these results are doubtful; see the notes after them.", "structure": {"cell": {"a": 10.159, "b": 28.215, "c": 10.396}, "sites": [["Ce", "4a", 0, 0.041, 0], ["Ce", "4a", 0, 0.2342, 0.4614], ["Ce", "4a", 0, 0.3098, 0.9803], ["Ce", "4a", 0, 0.4191, 0.5747], ["Si", "8b", 0.1605, 0.0807, 0.3982], ["Si", "8b", 0.1705, 0.4338, 0.2171], ["Si", "8b", 0.171, 0.1783, 0.191], ["Si", "8b", 0.1771, 0.1649, 0.857], ["P", "4a", 0, 0.0427, 0.2966], ["P", "4a", 0, 0.0773, 0.7201], ["P", "4a", 0, 0.1558, 0.7226], ["P", "4a", 0, 0.2271, 0.1747], ["P", "4a", 0, 0.3186, 0.7003], ["P", "4a", 0, 0.3454, 0.3685], ["P", "4a", 0, 0.4249, 0.9371], ["P", "4a", 0, 0.4689, 0.1131], ["P", "8b", 0.1532, 0.0472, 0.5971], ["P", "8b", 0.1547, 0.3544, 0.2224], ["P", "8b", 0.1598, 0.4576, 0.8228], ["P", "8b", 0.1641, 0.2674, 0.6895], ["P", "8b", 0.1996, 0.4709, 0.4034], ["P", "8b", 0.2022, 0.1565, 0.3985], ["P", "8b", 0.2045, 0.1225, 0.0391], ["P", "8b", 0.2065, 0.242, 0.8866]], "relaxed_in": "r²SCAN", "starting_structure": "a calculated one from the Open Quantum Materials Database", "slab": {"atoms": 144, "thickness_A": 19.1, "surface_cell": {"a": 10.4, "b": 14.99, "gamma": 90.0}}}, "values": {"mean_surface_energy_J_per_m2": 0.93, "ionisation_energy_eV": null, "electron_affinity_eV": null, "highest_filled_level_of_the_slab_below_the_vacuum_eV": [4.72, 4.89], "mean_tensile_surface_stress_averaged_over_directions_N_per_m": 0.8, "outer_atoms_move_out_from_slab_middle_A": [{"P": 0.32}, {"P": 0.07}], "moment_within_spheres_of_topmost_atoms_μB": [{"Ce": 1.03}, {"Ce": 0.91}], "their_moment_within_spheres_in_the_crystal_μB": [{"Ce": 0.97}, {"Ce": 0.99}]}, "ground_state": {"method": "r²SCAN", "program": "dft", "energy_above_hull_meV_per_atom": 0, "magnetic_order": "ferromagnetic", "kind_of_order_is_decided_in_this_method": false}, "notes_on_the_results": {"notes": ["Those differ slightly, which adds to the error of any difference between the runs, and can by itself fail a check.", "Relaxing forms new Si–P bonds of 2.40 Å in place of severed ones.", "It moves P atoms by up to 1.2 Å, so the values are of a face that has rearranged, and may no longer end as it was cut.", "A thicker slab gave no result, so no band edges are given, and its other values are from one thin slab alone. A run needed more time or memory than it was given.", "The final run, on a finer mesh than the relaxation's, leaves forces of up to 0.13 eV/Å, so the moves are rough.", "The cut breaks 7.1 Ce–P (3.00 to 3.50 Å), 3.8 Si–P (2.22 to 2.29 Å) and 1.3 P–P (2.19 to 2.21 Å) bonds per nm², for the two new faces together.", "Another cut of this face gives 0.91 J/m², as the mean of its two sides.", "The remaining notes are on the crystal's structure and ground state.", "The magnetic order is undecided, since the lowest states are too close to rank with confidence."]}, "run_times": {"this_property": ["The learned potential PET-OMat, first guess at the structure, which DFT may not use (72 atoms): 16 s on 4 vCPUs (AMD EPYC).", "The learned potential PET-OMat, screening and relaxations of candidate slabs, 5 runs: from 12 s (at most 96 atoms) to 7.2 min (at most 200 atoms, 6 faces) on 16 vCPUs (AMD EPYC), summing to 14 min.", "r²SCAN relaxation in a fixed cell, with its SCF unconverged (72 atoms, 9 k-points, spin-polarised, cell with vacuum): 19 min on 16 vCPUs (Intel Xeon).", "r²SCAN relaxation in a fixed cell, with its SCF unconverged, 2 runs (216 atoms, 6 k-points, spin-polarised, cell with vacuum): 3.8 to 11 h each on 32 vCPUs.", "r²SCAN relaxation in a fixed cell (72 atoms, 9 k-points, spin-polarised, cell with vacuum, 10 steps): 2.4 h on 32 vCPUs (Intel Xeon).", "r²SCAN single point, 5 runs (spin-polarised): from 48 min (72 atoms, 9 k-points, cell with vacuum) to 7.3 h (144 atoms, 9 k-points, cell with vacuum) on 32 vCPUs (Intel Xeon), summing to 15 h.", "r²SCAN single point (72 atoms, 3×3×3 k-mesh, spin-polarised): 41 min on 16 vCPUs (Intel Xeon).", "r²SCAN single point, with its SCF unconverged, 6 runs (spin-polarised): from 78 min (144 atoms, 9 k-points, cell with vacuum) to 5.0 h (144 atoms, 36 k-points, cell with vacuum) on 32 vCPUs (Intel Xeon), summing to 16 h.", "r²SCAN single point, with its SCF unconverged, 2 runs (72 atoms, spin-polarised): 42 min (36 k-points) and 42 min (24 k-points) on 16 vCPUs (Intel Xeon).", "r²SCAN single point, out of memory, 3 runs (spin-polarised): from 3 s (144 atoms, 36 k-points, cell with vacuum) to 4 s (72 atoms, 168 k-points) on 32 vCPUs (Intel Xeon), summing to 10 s.", "r²SCAN single point, out of memory (216 atoms, 24 k-points, spin-polarised, cell with vacuum): 26 s on 16 vCPUs (Intel Xeon).", "r²SCAN single point, 5 runs (spin-polarised, cell with vacuum): from 36 min (144 atoms, 24 k-points) to 3.7 h (216 atoms, 24 k-points) on 32 vCPUs (Intel Xeon), summing to 7.9 h.", "r²SCAN single point (144 atoms, 6 k-points, spin-polarised, cell with vacuum): 33 min on 16 vCPUs (Intel Xeon).", "r²SCAN relaxation in a fixed cell (144 atoms, 6 k-points, spin-polarised, cell with vacuum, 17 steps): 89 min on 16 vCPUs (Intel Xeon).", "r²SCAN relaxation in a fixed cell, 3 runs (spin-polarised, cell with vacuum): from 16 min (144 atoms, 6 k-points, 8 steps) to 84 min (216 atoms, 12 k-points, 9 steps) on 32 vCPUs (Intel Xeon), summing to 2.0 h.", "r²SCAN relaxation in a fixed cell, out of memory (216 atoms, 6 k-points, spin-polarised, cell with vacuum): 7 s on 32 vCPUs (Intel Xeon).", "r²SCAN single point with band energies, 2 runs (72 atoms, bands at 1 k-point, spin-polarised): 37 min (6 k-points) and 38 min (15 k-points) on 16 vCPUs (Intel Xeon).", "HSE06 single point with band energies, with its SCF unconverged (72 atoms, 6 k-points, bands at 2 k-points, spin-polarised): 7.2 min on 32 vCPUs (AMD EPYC).", "HSE06 single point with band energies, 2 runs (72 atoms, 6 k-points, bands at 2 k-points, spin-polarised): 98 min to 2.4 h each on 32 vCPUs (AMD EPYC).", "PBEsol+U single point, 2 runs (72 atoms, 4 k-points, spin-polarised): 48 s to 9.6 min each on 16 vCPUs (AMD EPYC).", "PBEsol+U search for the lowest filling of the orbitals (72 atoms, 4 k-points, spin-polarised, light settings): 4.5 min on 16 vCPUs (AMD EPYC).", "Together these used 2064 vCPU-hours.", "These runs were for 5 cuts of its faces together."]}}